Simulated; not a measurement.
{"formula": "AcCrPuO6", "space_group": "P-31c", "property": "band gap", "method": {"name": "HSE06, without phonons or spin–orbit coupling", "program": "dft", "known_error": "We have no test on such magnets, and in our tests on four magnetic dioxides of actinides HSE06 missed the measured gap by 0.3 eV on average."}, "notes": ["The least direct gap is taken within one spin.", "HSE06 can hold up moments and open a false gap in a compound that is really a metal, as many with one d electron or a mixed valence are.", "Spin–orbit coupling, which is left out, splits a partly filled f shell, and may change this gap markedly.", "The remaining notes are on the crystal's structure and ground state.", "A partly filled 5f shell has several states in r²SCAN, and a calculation can end in one that is up to 0.1 eV per atom above the lowest, with another gap and another ranking of the magnetic orders.", "r²SCAN puts the filled 5f levels of plutonium too high and the empty ones too low, so the real gap may be much wider than r²SCAN's, as it was by 1.5 to 2 eV in our tests of three dioxides.", "r²SCAN can choose the wrong magnetic order, or give one to a crystal that really has none."], "caution": "Some of these results are doubtful; see the notes after them.", "values": {"band_gap_eV": 1.87, "gap_type": "indirect", "valence_top_at": "Γ", "conduction_bottom_at": "M", "least_direct_gap_eV": 1.98, "least_direct_gap_at": "Γ", "band_gap_with_spin_orbit_eV": null}, "structure": {"cell": {"a": 5.321, "c": 10.864}, "sites": [["Cr", "2c", "1/3", "2/3", 0.25], ["Ac", "2b", 0, 0, 0], ["Pu", "2d", "2/3", "1/3", 0.25], ["O", "12i", 0.0154, 0.3755, 0.1473]], "relaxed_in": "r²SCAN", "starting_structure": "a calculated one from the Alexandria database"}, "ground_state": {"method": "r²SCAN", "program": "dft", "energy_above_hull_meV_per_atom": 164, "band_gap_eV": 0.52, "band_gap_with_spin_orbit_eV": 0.37, "magnetic_order": "ferromagnetic", "kind_of_order_is_decided_in_this_method": false}, "notes_on_the_results": {"notes": ["Both edges belong to the majority spin.", "HSE06's state is the lower of two that were found with the d or f orbitals filled differently, by 3 meV per atom.", "HSE06 with spin–orbit coupling isn't set up here for magnets. The change that the coupling makes in r²SCAN would leave a gap of 1.73 eV, but what it does to this partly filled shell there needn't hold in HSE06.", "The remaining notes are on the crystal's structure and ground state.", "The ground state's moments on plutonium are the spins alone, without the orbital moments that spin–orbit coupling brings. The real moments on plutonium, and their order, may be quite different, or they may vanish.", "The magnetic order is undecided, since the lowest states are too close to rank with confidence.", "The gap depends on the order: in r²SCAN and on the same k-points, another state, with opposed spins and no net moment, has a gap that is 0.06 eV wider.", "A run with spin–orbit coupling can settle in several states, so it was started both afresh and from the saved density of a run without the coupling. The start from the density gives the values with the coupling, since it ended 39 meV per Pu atom below the fresh start, which had no gap, or one under 0.05 eV. A further start, from very small moments on Pu, ended no lower. These starts can't rule out a still lower state. Each run that read the density was on the DFT code, and its time includes a repeat of the run that saved it."]}, "run_times": {"this_property": ["HSE06 single point with band energies, 2 runs (18 atoms, 32 k-points, bands at 2 k-points, spin-polarised): 4.0 to 4.2 min each on 32 vCPUs (Intel Xeon).", "PBEsol+U single point, 2 runs (18 atoms, 12 k-points, spin-polarised): 20 to 35 s each on 4 vCPUs (Intel Xeon).", "PBEsol+U search for the lowest filling of the orbitals (18 atoms, 12 k-points, spin-polarised, light settings): 4.5 min on 4 vCPUs (Intel Xeon).", "Together these used 4.8 vCPU-hours."]}}